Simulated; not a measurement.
{"formula": "Mg2In3Ga2", "space_group": "P-1", "property": "relaxed structure and formation energy", "method": {"name": "r²SCAN", "program": "dft", "known_error": "On alloys and other crystals with few anions or none in our tests, it missed measured formation enthalpies by 0.05 eV per atom and volumes by 1.5% on average. Its competing phases and elements may have used any of our builds. Put on one zero, their energies agreed within 0.13 meV per atom in nine of ten, but about one magnetic run in fifty ended in another state."}, "notes": ["The hull is built from a list of measured and predicted phases of these elements, in the same method. Most of those were relaxed by a learned potential and then loosely by DFT, which in a few left the potential's cell as it was.", "The states at the Fermi level are averaged over about 0.1 eV.", "A label such as In1 counts that element's sites, in the structure's order.", "The formation energy is relative to hcp Mg, tetragonal In and α-Ga.", "Our list of phases has no other structure of this formula, so none was compared."], "caution": "Some of these results are doubtful; see the notes after them.", "structure": {"cell": {"a": 5.279, "b": 5.804, "c": 5.525, "alpha": 104.04, "beta": 101, "gamma": 75.87}, "sites": [["Mg", "2i", 0.5136, 0.8002, 0.7196], ["In", "1a", 0, 0, 0], ["In", "2i", 0.0245, 0.2776, 0.6007], ["Ga", "2i", 0.4464, 0.6779, 0.1807]], "relaxed_in": "r²SCAN", "before_relaxation": {"source": "a calculated one from the Alexandria database", "space_group": "P-1", "cell": {"a": 5.435, "b": 5.516, "c": 5.585, "alpha": 103.42, "beta": 98.29, "gamma": 96.4}, "sites": [["Mg", "2i", 0.439, 0.8435, 0.7133], ["In", "1a", 0, 0, 0], ["In", "2i", 0.1415, 0.2953, 0.5919], ["Ga", "2i", 0.298, 0.5859, 0.1364]]}}, "values": {"formation_energy_eV_per_atom": -0.054, "energy_above_hull_meV_per_atom": 69, "cohesive_energy_eV_per_atom": 2.38, "band_gap_eV": 0.0, "states_at_fermi_level_per_eV_per_atom": 0.31, "unenhanced_sommerfeld_coefficient_mJ_per_K2_per_mol_of_atoms": 0.74, "density_g_per_cm3": 5.61, "volume_Å3_per_atom": 22.53, "magnetic_order": "none", "dimensions_of_bonding": 3, "is_polar": false, "nearest_neighbours_Å": {"Ga–Ga": 2.54, "In–Ga": 2.81, "Mg–Ga": 2.86}, "neighbours": {"Mg": "4 Ga (1 at 2.86, 2 at 2.91 and 1 at 3.00 Å), 6 In at 3.07 to 3.55 Å and 1 Mg at 3.39 Å", "In1": "2 Ga at 2.81 Å, 4 Mg (2 at 3.07 and 2 at 3.21 Å) and 4 In (2 at 3.07 and 2 at 3.31 Å)", "In2": "2 Ga at 2.87 and 2.90 Å, 4 In at 2.99 to 3.31 Å and 4 Mg at 3.12 to 3.55 Å", "Ga": "1 Ga at 2.54 Å, 3 In (1 at 2.81, 1 at 2.87 and 1 at 2.90 Å) and 4 Mg (1 at 2.86, 2 at 2.91 and 1 at 3.00 Å)"}, "lowest_mixture_of_other_formulas": [{"formula": "MgInGa", "space_group": "F-43m", "share_of_atoms": 0.857, "formation_energy_eV_per_atom": -0.144, "structure_is_from": "Alexandria"}, {"formula": "In", "share_of_atoms": 0.143}], "energy_above_that_mixture_meV_per_atom": 69}, "notes_on_the_results": {"notes": ["DFT reaches this structure both by itself and after a learned potential has taken the relaxation's first steps. No distortion of lower symmetry was looked for, except any that an order of spins or orbitals brings, so the crystal may be unstable against one.", "The crystal's relaxation moved far from the starting structure.", "No moments survive from a start with parallel spins."]}, "run_times": {"relaxation_and_ground_state": ["The learned potential PET-MAD, first guess at the structure, which DFT may not use (7 atoms): 15 s on 4 vCPUs (Intel Xeon).", "r²SCAN single point, 3 runs (7 atoms): from 12 s (210 k-points, light settings) to 16 s (64 k-points, spin-polarised) on 4 vCPUs (AMD EPYC), summing to 42 s.", "r²SCAN single point, 2 runs (7 atoms): 9 s (210 k-points, spin-polarised, light settings) and 12 s (576 k-points) on 16 vCPUs (AMD EPYC).", "r²SCAN relaxation, 6 runs (7 atoms): from 10 s (120 k-points, 6 steps) to 43 s (280 k-points, 22 steps) on 16 vCPUs (AMD EPYC), summing to 2.4 min.", "r²SCAN single point with band energies (7 atoms, 324 k-points, bands at 764 k-points): 12 s on 16 vCPUs (AMD EPYC).", "Together these used 51 vCPU-minutes."]}}